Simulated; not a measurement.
{"fragment": "HCO", "formula": "CHO", "covered_by": "(EtCp)*, 3 in the cell, or 1.6 a nm²", "abbreviations": {"EtCp": "ethylcyclopentadienyl, C7H9"}, "face": "Ir(211)", "about": "Part of a network of reactions for the thermal atomic layer deposition of Ir on itself. The slab was cut from the crystal at rev-vdW-DF2's lattice (a = 3.859 Å), and is 8.5 Å thick, with its lowest 50% of atoms held. It has (111) terraces three atoms wide, between (100) steps. In rev-vdW-DF2's tests of this slab with Cl, CO and an adatom, a finer k-mesh than the energies' moved an energy of adsorption by up to 0.008 eV (0.4%), a wider cell (where the site was the same) by 0.009 eV (0.5%), and more held layers by 0.02 eV (1.2%), where the percentages are of those energies' mean size.", "method": "Plane-wave PAW DFT in our DFT code. rev-vdW-DF2 made the structures and vibrations, from starts that learned potentials proposed, and r²SCAN+rVV10, optB88-vdW and RPBE are single points on those structures. optB88-vdW is close kin to rev-vdW-DF2, so their agreement shows little. RPBE has no dispersion, so it binds large fragments too weakly, to the slab and to each other. A star marks what is adsorbed. Energies are electronic, with no zero-point energy unless they say so. PET-MAD ran with D3 dispersion. The slab is Ir120, with its lowest 60 atoms held, in a cell of 1.82 nm² by 27.5 Å, with a dipole correction. Its k-mesh is 2×2 shifted for structures and 2×2 shifted for energies, which are extrapolated from a Gaussian smearing of 0.2 eV. Each energy had a search for lower electronic states. rev-vdW-DF2's also tested for a magnet, and the other methods have spin only where it found one. In a bond or a structure the slab's atoms are marked (s) and the layer's (l), and z is from the slab's highest atom under the layer alone. Atoms count as bonded within 1.22 times the sum of their covalent radii plus 0.1 Å, and hollows of different stacking aren't told apart. Wavenumbers are with the slab held still, so by the reduced mass the stretch of a bond to one of its atoms is too low, by up to about half where that atom is much the lighter. The layer is held still too, so the stretch of a heavy atom's bond to one of its light atoms can be several times too low. The layer's copies are spectators, and whatever the equation names is added to them. Every structure has that same count, which stay whole on the slab but are arranged anew, and its energy is taken against the layer alone, as its own search arranged it, which needn't be the lowest way. What is added can squeeze the spectators into the rest of a small cell, which can cost more than on a wide face at this coverage. Only a metal atom that is added, bare or in a complex, may bond to spectators, and not if one of its ligands is their like. Any other bond to one counts as another species, and so as another step. Whether such a layer would form, or last at a process's temperature, isn't tested here.", "the_layer_alone_in_rev-vdW-DF2": {"copies_by_their_bonds": {"C to 1 Ir (×5)": 2, "C to 1 Ir (×4)": 1}}, "known_errors": ["Against 9 binding energies of H, O and small molecules on Ru, Rh and Ir, derived from measurements, the mean absolute error was 0.33 eV (29% of the mean size) in rev-vdW-DF2, 0.49 (43%) in r²SCAN+rVV10, 0.33 (29%) in optB88-vdW and 0.29 (25%) in RPBE. In rev-vdW-DF2, all of them were too strong. RPBE's error is mostly that of NH₃ and two alkanes, which it binds too weakly or not at all. In rev-vdW-DF2, 7 differences between them of over 0.2 eV (0.61 on average) were 25% off, and 100% had the right sign. So rev-vdW-DF2 missed our pass mark (0.2 eV and 25%, with differences under 50% off and 85% right in sign). Trends between faces are barely tested. No measured case had a halogen, a precursor or a large ligand, or was on Mo or a compound.", "That check is of clean faces. Among spectators only two values were checked, water's binding among O on Ru and CO's barrier to burning among O on Rh (with 0.44 of a layer, against the measured 0.5), and the mean absolute error was 0.18 eV (20% of the mean size) in rev-vdW-DF2, 0.33 (37%) in r²SCAN+rVV10, 0.18 (21%) in optB88-vdW and 0.27 (30%) in RPBE. These are too few for a pass.", "A lower arrangement may exist. A fragment that is no step's reactant has seldom had such a start.", "Of 161 random states and tops on covered faces, a search twice as long from another seed found one lower by over 0.1 eV for 29 (18%), by 1.12 eV at most, and only a higher one for 25. It found one for 1 of the 2 that had none.", "In 14 random cases with no spin in the narrower cells, VASP's r²SCAN+rVV10 gave the saddles' heights over their two ends within 0.008 eV of this program's on average (1.0% of their mean size), and 0.04 eV at worst."], "search": "The learned potential PET-MAD relaxed 66 starts, and then 32 changes to the lowest. Some were set aside, as it bonded to a spectator (8 starts); it broke up (7 starts); a spectator broke up (1 start). Another learned potential relaxed the lowest again. DFT relaxed 4 of the proposed structures.", "reaction": "CH4(g) + H2O(g) → HCO* + 2.5 H2(g)", "its_energy_eV": {"covered": {"rev-vdW-DF2": 0.65, "r²SCAN+rVV10": 0.71, "optB88-vdW": 0.58, "RPBE": 1.25, "range": "0.67 eV, 84% of their mean size (0.13 eV without RPBE)", "signs": "agree"}, "clean": {"rev-vdW-DF2": 0.65, "r²SCAN+rVV10": 0.71, "optB88-vdW": 0.6, "RPBE": 1.18}}, "rise_from_the_clean_face_eV": {"rev-vdW-DF2": 0.0, "r²SCAN+rVV10": 0.0, "optB88-vdW": -0.02, "RPBE": 0.07, "range": "0.09 eV, of values near zero (0.02 eV without RPBE)", "signs": "too near zero to tell"}, "in_rev-vdW-DF2": {"bonded": "C to 1 Ir; O to 1 Ir", "bonded_on_the_clean_face": "C to 1 Ir; O to 1 Ir", "bonds_to_the_slab_Å": {"C1–Ir(s)": [1.93], "O3–Ir(s)": [2.12]}, "own_bonds_Å": {"C1–H2": 1.11, "C1–O3": 1.28}, "bader_charge_e": -0.4, "bader_charges_e": {"C1": 0.59, "H2": 0.05, "O3": -1.04}, "work_function_eV": {"the_layer_alone": 4.12, "with_it": 4.1}, "wavenumbers_cm-1": "75 226 256 399 622 758 1220 1296 2868", "to_the_nearest_spectators_Å": ["O3–H(l) 2.41", "H2–H(l) 3.46", "C1–H(l) 3.50"], "structure_Å": "C1 0.00 0.00 1.76; H2 0.28 -0.55 2.68; O3 -0.27 1.24 1.93; Ir(s) -0.05 -0.77 -0.02; Ir(s) -0.58 1.89 -0.06; H(l) -0.03 3.44 2.88; H(l) -1.71 -3.38 2.67; H(l) 3.25 1.27 1.88"}, "notes": ["Some of the clean face's values are from a cell of another width."], "run_times": ["a search for a fragment's layers with the learned potential PET-MAD (280 atoms): 9,107 s on 16 vCPUs (Intel Xeon).", "anneals by molecular dynamics, and relaxations with a learned potential, and not DFT (168 atoms): 125 s on one shared H100.", "relaxations with a learned potential, and not DFT, 2 runs (168 to 171 atoms): 2 s each on one shared H100.", "rev-vdW-DF2 relaxation of a slab in our DFT code, 8 runs (168 to 171 atoms): 484 to 1,137 s each on 16 vCPUs (AMD EPYC, Intel Xeon).", "rev-vdW-DF2 single point on a slab in our DFT code, with a search for lower electronic states, 4 runs (168 to 171 atoms): 88 to 740 s each on 16 vCPUs (AMD EPYC, Intel Xeon).", "a search for a fragment's poses with the learned potential PET-MAD (123 atoms): 268 s on 16 vCPUs (AMD EPYC).", "a search for a fragment's poses among spectators with the learned potential PET-MAD (171 atoms): 832 s on 16 vCPUs (AMD EPYC).", "r²SCAN+rVV10 single point on a slab in our DFT code, with a search for lower electronic states, 2 runs (168 to 171 atoms): 448 to 782 s each on 16 vCPUs (AMD EPYC, Intel Xeon).", "optB88-vdW single point on a slab in our DFT code, with a search for lower electronic states, 2 runs (168 to 171 atoms): 142 to 255 s each on 16 vCPUs (AMD EPYC, Intel Xeon).", "RPBE single point on a slab in our DFT code, with a search for lower electronic states, 2 runs (168 to 171 atoms): 138 to 218 s each on 16 vCPUs (Intel Xeon).", "rev-vdW-DF2 force constants of an adsorbate by finite differences in our DFT code (171 atoms): 778 s on 16 vCPUs (AMD EPYC)."]}